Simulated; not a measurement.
{"formula": "LaAlO3", "space_group": "R-3c", "property": "a dopant's or impurity's charge states, levels and formation energy", "of": {"defect": "Mg on La's site"}, "series": ["Guests on La's site in LaAlO3 (R-3c)", "Mg on La's site in different crystals"], "results": {"r²SCAN": {"method": {"name": "r²SCAN supercell at one k-point, searched from several starting structures in PBEsol, corrected for its size, and set against HSE06's band edges", "program": "VASP 6.6.1 for the supercells and the alignment of the band edges, and our DFT code for the host's permittivities, gap in HSE06 and competing phases, with our own scripts for the search, the relaxations and the size correction", "known_error": "As it's run here, 23 levels of single acceptors were 0.20 eV from measured ones on average, or 48% of their mean depth, and mostly too deep. It gave no value for 1 more, which may be the harder ones. The tests of the method as it's run here weren't blind: the calculation, and our rules for which values count, were refined after results on those cases had been seen, though nothing was fitted to them. With earlier builds and no larger supercell, a blind test missed our pass mark on 15 acceptors, whose depths were 0.20 eV from measured ones on average (75% of the mean depth), and mostly too large. Localised holes have come out as much as 0.8 eV too deep, which for Zn in Ga₂O₃ was 108% of the measured depth. Formation energies were checked only for 8 interstitial 3d metals in Si, and were 0.43 eV (16%) from measured ones on average, and mostly too low.", "formation_energies": "They are VASP's, all lowered by 0.04 eV, which is our DFT code's difference from it on single points at a charge of −1, each with its own elements. That is because VASP's PAW files here are lighter."}, "values": {"host_band_gap_in_HSE06_eV": 5.32, "stable_charges": [1, 0, -1], "transition_levels": [{"charges": "+1/0", "above_valence_band_eV": null, "below_conduction_band_eV": null}, {"charges": "0/-1", "rests_on": "the carrier's orbital in the distorted cell without it, which avoids self-interaction", "above_valence_band_eV": 0.77, "below_conduction_band_eV": 4.55, "kind": "hole localised at the defect"}], "formation_energy_with_fermi_level_at_valence_band_top_eV": {"+1": 2.71, "0": 3.19, "-1": 3.96}, "formation_energy_with_fermi_level_in_mid_gap_eV": 1.3, "growth_for_these_energies": {"favours_the_defect": "most", "chemical_potentials_from_elements_at_0_K_eV": {"Mg": -4.85, "La": -7.99}, "in_equilibrium_with": ["O₂ gas at 1000 K and 1 bar", "solid MgO from the Materials Project", "solid MgAl₂O₄ from the Materials Project"]}, "unpaired_electrons": {"+1": 0, "0": 1, "-1": 0}, "capture_of_a_carrier": {"charge_before": 0, "captures": "electron", "zero_phonon_line_eV": 4.55, "relaxation_energy_eV": 0.85, "mean_phonon_energy_meV": 62, "huang_rhys_factor": 13.6, "classical_barrier_to_nonradiative_capture_eV": 4.05, "emission_peak_if_radiative_eV": 3.7, "emission_width_at_300_K_eV": 0.59}, "further_charges_may_be_stable": true}, "bader_charges": {"method": "Bader's partition of r²SCAN's density in our DFT code, on VASP's structures and spins, in units of e. They are usually much smaller than formal charges.", "by_the_cell's_charge": {"+1": {"guest": 1.78, "atom_that_it_replaces": 2.15, "nearest_neighbours": [{"element": "O", "count": 6, "mean_charge": -1.49, "in_the_perfect_crystal": -1.58}]}, "−1": {"guest": 1.78, "atom_that_it_replaces": 2.15, "nearest_neighbours": [{"element": "O", "count": 6, "mean_charge": -1.63, "in_the_perfect_crystal": -1.58}]}}}, "second_code": {"method": "Our DFT code repeated the stable states in r²SCAN as single points on VASP's structures and spins, with its own PAW files and its own energies of the elements. It then searched each for a lower electronic state, with the spin free and the atoms held. The structures, the band edges, any change in a larger supercell and any hydrogen-like estimate are taken from the first calculation, so those aren't checked. For a localised carrier only the closed shell at its structure was repeated, since its energy is taken from that.", "levels_above_valence_band": {"(0/−1)": {"VASP_eV": 0.77, "dft_eV": 0.76, "difference_as_percent_of_the_gap": -0.3}}, "formation_energy_from_the_elements_in_mid_gap": {"VASP_eV": 4.48, "dft_eV": 4.44, "difference_as_percent": -0.9}, "search_by_charge": {"+1": "It found no state more than 0.05 eV lower.", "−1": "It found no state more than 0.05 eV lower."}}}, "HSE06": {"method": {"name": "HSE06 supercell at one k-point, with the atoms relaxed from where r²SCAN left them after a search in PBEsol, and also from where the other hybrid did, and corrected for its size", "program": "Our DFT code, after the semilocal runs in VASP 6.6.1, with our own scripts for the search, the relaxations and the size correction", "known_error": "As it's run here, 22 levels of single acceptors were 0.12 eV from measured ones on average, or 29% of their mean depth. It gave no value for 2 more, which may be the harder ones. The tests of the method as it's run here weren't blind: the calculation, and our rules for which values count, were refined after results on those cases had been seen, though nothing was fitted to them. It usually binds a localised hole less deeply than the study in r²SCAN does."}, "values": {"host_band_gap_eV": 5.48, "stable_charges": [1, -1], "transition_levels": [{"charges": "+1/-1", "above_valence_band_eV": 0.73, "below_conduction_band_eV": 4.75}], "further_charges_may_be_stable": true}}, "DD-RSH-CAM": {"method": {"name": "DD-RSH-CAM supercell at one k-point, with the atoms relaxed from where r²SCAN left them after a search in PBEsol, and also from where the other hybrid did, and corrected for its size", "program": "Our DFT code, after the semilocal runs in VASP 6.6.1, with our own scripts for the search, the relaxations and the size correction", "known_error": "As it's run here, 20 levels of single acceptors were 0.53 eV from measured ones on average, or 122% of their mean depth, and mostly too deep. We count that as a miss. It gave no value for 4 more, which may be the harder ones. The tests of the method as it's run here weren't blind: the calculation, and our rules for which values count, were refined after results on those cases had been seen, though nothing was fitted to them. Localised holes have come out over 1 eV too deep, which for Li in MgO is over 150% of the measured depth."}, "values": {"host_band_gap_eV": 6.42, "stable_charges": [1, -1], "transition_levels": [{"charges": "+1/-1", "above_valence_band_eV": 1.51, "below_conduction_band_eV": 4.91}], "further_charges_may_be_stable": true}}}, "formation_energy_from_the_elements_in_mid_gap": {"about": "The guest comes from its element at 0 K, and any atom that it replaces returns to its own, so no compound limits their chemical potentials. The Fermi level is in the middle of HSE06's gap, and each method has its own lowest charge there. The elements have r²SCAN's structures and magnetic orders in each method, but for weak moments and moves worth under 0.05 eV, and any change that r²SCAN found in a larger supercell is added in each. Unless it's noted otherwise, the r²SCAN and rev-vdW-DF2 values are VASP's, shifted by our DFT code's difference from it on single points in r²SCAN. The HSE06 value comes from the same code and supercells as its levels, with no dispersion forces. The rev-vdW-DF2 value comes from single points in VASP on r²SCAN's structures and spins, at each charge within 0.5 eV of the lowest in r²SCAN. HSE06's and rev-vdW-DF2's formation energies haven't been checked against measurements. HSE06's value rests on elemental La, and a hybrid is poorly suited to a metal with partly filled d bands.", "r²SCAN": {"program": "VASP, shifted towards our DFT code", "charge": -1, "energy_eV": 4.44}, "HSE06": {"program": "our DFT code", "charge": -1, "energy_eV": 4.31, "by_charge_with_fermi_level_at_valence_band_top_eV": {"+1": 5.59, "−1": 7.05}}, "rev-vdW-DF2": {"program": "VASP, shifted towards our DFT code", "charge": -1, "energy_eV": 4.1}, "agreement": {"on_the_sign": "they agree", "spread_eV": 0.34, "spread_as_percent_of_the_mean_size": 8}}, "explaining_quantities": {"about": "These are for the first supercell, and the charges that came out stable, except those whose energy is only an estimate. Each functional relaxes from the last one's structure, and stops once it's predicted to gain under 8 meV more (16 in r²SCAN, after its first step), so distances may be a few hundredths of an Å off its own minimum, or still the last one's. One k-point can split bonds that should be equal, by as much as 6% for a soft centre in a narrow gap, and so a splitting of that size doesn't show a real distortion. A guest's move off its site may be false too. Orbitals are Kohn–Sham ones at the supercell's one k-point, which misses the band edges, and count from that functional's own valence-band top with no correction for the cell's charge, so they aren't transition levels. The nearest atoms needn't all be bonded.", "host_band_edges_on_r²SCAN's_structure_with_the_mean_potentials_aligned": {"r²SCAN": {"valence_band_top_eV": 0.0, "conduction_band_bottom_eV": 4.39}, "HSE06": {"valence_band_top_eV": -0.78, "conduction_band_bottom_eV": 4.54}}, "host_static_permittivity_in_r²SCAN_principal_values": [26.1, 26.1, 29.2], "r²SCAN": {"moments_and_shares": "within VASP's atomic spheres", "nearest_atoms_of_the_replaced_atom_Å": {"O": [2.52, 2.52, 2.52, 2.68, 2.68, 2.68, 2.68, 2.68, 2.68, 2.84, 2.85, 2.85]}, "by_charge": {"+1": {"nearest_atoms_Å": {"O": [2.19, 2.2, 2.28, 2.29, 2.34, 2.87, 2.88, 2.92, 3.1], "Al": [2.8, 2.82]}, "guest_off_its_site_Å": 0.59, "largest_move_of_a_host_atom_Å": 1.29, "the_cell's_moment_μB": 0, "highest_filled_orbital": {"eV": -0.12, "percent_on_the_guest": 0}, "lowest_empty_orbital": {"eV": 3.33, "percent_on_the_guest": 0}}, "0": {"nearest_atoms_Å": {"O": [2.1, 2.2, 2.2, 2.3, 2.33, 2.63, 2.94, 3.13, 3.16], "Al": [2.78, 2.86, 3.11]}, "guest_off_its_site_Å": 0.64, "largest_move_of_a_host_atom_Å": 0.24, "percent_of_the_trapped_carrier_on_the_guest": 0}, "-1": {"nearest_atoms_Å": {"O": [2.23, 2.25, 2.28, 2.35, 2.37, 2.39, 2.98, 2.98, 3.01], "Al": [2.79, 3.08, 3.11]}, "guest_off_its_site_Å": 0.53, "largest_move_of_a_host_atom_Å": 0.21, "the_cell's_moment_μB": 0, "highest_filled_orbital": {"eV": -0.05, "percent_on_the_guest": 0}, "lowest_empty_orbital": {"eV": 4.93, "percent_on_the_guest": 0}}}}, "HSE06": {"moments_and_shares": "Hirshfeld's and Voronoi's, in our DFT code", "nearest_atoms_of_the_replaced_atom_Å": {"O": [2.49, 2.49, 2.5, 2.68, 2.68, 2.69, 2.69, 2.69, 2.69, 2.86, 2.88, 2.88]}, "by_charge": {"+1": {"nearest_atoms_Å": {"O": [2.19, 2.21, 2.25, 2.31, 2.33, 2.87, 2.91, 2.95, 3.16], "Al": [2.8, 2.82]}, "guest_off_its_site_Å": 0.6, "largest_move_of_a_host_atom_Å": 1.29, "the_cell's_moment_μB": 0, "highest_filled_orbital": {"eV": -0.12, "percent_on_the_guest": 0}, "lowest_empty_orbital": {"eV": 5.24, "percent_on_the_guest": 2}}, "-1": {"nearest_atoms_Å": {"O": [2.22, 2.25, 2.28, 2.33, 2.34, 2.36, 3.0, 3.0, 3.02], "Al": [2.78, 3.08, 3.1]}, "guest_off_its_site_Å": 0.54, "largest_move_of_a_host_atom_Å": 0.22, "the_cell's_moment_μB": 0, "highest_filled_orbital": {"eV": -0.05, "percent_on_the_guest": 0}, "lowest_empty_orbital": {"eV": 6.16, "percent_on_the_guest": 0}}}}, "DD-RSH-CAM": {"moments_and_shares": "Hirshfeld's and Voronoi's, in our DFT code", "nearest_atoms_of_the_replaced_atom_Å": {"O": [2.5, 2.51, 2.51, 2.68, 2.68, 2.68, 2.69, 2.69, 2.69, 2.86, 2.86, 2.87]}, "by_charge": {"+1": {"nearest_atoms_Å": {"O": [2.18, 2.22, 2.22, 2.28, 2.36, 2.87, 2.93, 2.94, 3.2], "Al": [2.78, 2.82]}, "largest_move_of_a_host_atom_Å": 1.32, "the_cell's_moment_μB": 0, "highest_filled_orbital": {"eV": -0.12, "percent_on_the_guest": 0}, "lowest_empty_orbital": {"eV": 6.57, "percent_on_the_guest": 2}}, "-1": {"nearest_atoms_Å": {"O": [2.18, 2.21, 2.23, 2.36, 2.38, 2.4, 3.0, 3.01, 3.02], "Al": [2.74, 3.07, 3.1]}, "guest_off_its_site_Å": 0.59, "largest_move_of_a_host_atom_Å": 0.2, "the_cell's_moment_μB": 0, "highest_filled_orbital": {"eV": -0.06, "percent_on_the_guest": 0}, "lowest_empty_orbital": {"eV": 7.18, "percent_on_the_guest": 0}}}}}, "structure": {"host": {"relaxed_in": "r²SCAN", "relaxed_by": "our DFT code", "cell": {"a": 5.369, "c": 13.111}, "sites": [["La", "6a", 0, 0, 0.25], ["Al", "6b", 0, 0, 0], ["O", "18e", 0.47, 0, 0.25]], "starting_structure": "a measured one from the Crystallography Open Database"}, "defect_in_r²SCAN": {"supercell_vectors_Å": [[-5.369, 3.1, 8.74], [-5.369, -3.1, -8.74], [0.0, -6.199, 8.74]], "the_16_nearest_atoms_from_the_guest_by_charge_Å": {"+1": [["O", -0.67, -0.64, -1.97], ["O", -0.64, 0.64, 1.99], ["O", 2.07, 0.74, -0.06], ["O", -2.28, -0.05, 0.03], ["O", -0.81, 2.13, -0.18], ["O", -0.77, -2.2, 0.14], ["Al", -2.09, 1.52, 1.09], ["Al", -2.08, -1.57, -1.07], ["O", 0.84, -1.59, 2.24], ["O", 1.83, 2.22, 0.11], ["O", 0.79, 1.61, -2.31], ["O", 1.95, -2.4, -0.1], ["O", 2.02, -0.92, -2.34], ["Al", 0.59, -0.01, -3.23], ["Al", 0.52, 3.04, -1.15], ["Al", 0.61, -3.06, 1.09]], "0": [["O", 0.1, -1.27, 1.67], ["O", 2.12, 0.27, -0.53], ["O", -1.32, -1.69, -0.51], ["O", -1.51, 0.85, 1.52], ["O", 1.09, 1.21, 1.67], ["O", 1.27, -2.24, -0.56], ["Al", -0.16, 0.3, 2.76], ["Al", -0.16, -2.8, 0.54], ["O", -1.42, 2.5, -0.58], ["Al", 2.47, 1.81, 0.54], ["O", 1.12, -0.69, -2.84], ["O", 1.27, 2.84, -0.52], ["O", -3.08, 0.34, -0.63], ["Al", 2.46, -1.24, -1.62], ["O", -0.07, 1.81, -2.67], ["La", 2.58, -1.3, 1.65]], "-1": [["O", 0.23, -1.49, 1.64], ["O", -1.41, 0.59, 1.65], ["O", 1.22, 0.98, 1.66], ["O", -1.16, -1.97, -0.51], ["O", 2.32, 0.0, -0.5], ["O", -1.14, 2.03, -0.52], ["Al", 0.01, 0.02, 2.79], ["O", -2.93, 0.03, -0.54], ["O", 1.46, -2.54, -0.56], ["O", 1.49, 2.56, -0.55], ["Al", 0.01, -3.03, 0.54], ["Al", -2.64, 1.54, 0.54], ["Al", 2.65, 1.55, 0.54], ["O", -1.46, -0.61, -2.81], ["O", 1.3, -0.93, -2.81], ["O", 0.19, 1.62, -2.82]]}}}, "notes": {"on all the methods": ["Charges from +1 to −1 were calculated, in a supercell of 80 atoms whose images lie 10.7 Å apart. There, at one mean-value k-point, away from Γ, VASP relaxed 31 defect structures with PBEsol, and then, with r²SCAN, the best at each charge that the defect held. A relaxation stops, often at its first step in the second functional, once it is predicted to gain under 4 meV more in the first or 8 meV in the second (16 after its first step), and that gain is counted. One that runs out of steps may have up to 50 meV left. The size correction (after Kumagai and Oba) uses a static permittivity of 26 to 29 by axis. Of the structures in PBEsol, 16 began from random distortions, at charges of +1 and −1, and twelve of these came to no usable end. Where PBEsol left other forms near the best there, the lowest few were relaxed in r²SCAN too. That stage found no clearly lower state that is counted.", "With r²SCAN, VASP also ran the states that are stable or nearly so in a larger supercell, of 200 atoms whose images lie 14.2 Å apart, but not every run there finished and came to rest. So they all keep the first cell's energies.", "At a charge of +1 at least one starting structure didn't settle, or moved atoms too far out for this cell, and is left out. Much of the conduction-band bottom lies on La, whose 4f levels r²SCAN misplaces, so the defect's levels are less sure than usual.", "The search didn't go past a charge of +1, at which two O are bonded to each other. Such a state can often take a further hole, so a higher charge may be stable.", "This Mg has no valence electron left to give once the defect's charge is −1, so at +1 the further holes are on the host's atoms.", "Only the nearest neighbours are listed, so longer bonds may be left out.", "Every value leaves out spin–orbit coupling, which in r²SCAN hardly changes the host's gap.", "The host was relaxed with its symmetry kept. On a coarser k-mesh that both codes took, VASP's gap with the supercell's PAW files differs from our DFT code's in HSE06 by +0.005 eV (+0.1%), and in DD-RSH-CAM by +0.012 eV (+0.2%).", "DD-RSH-CAM's share of exact exchange comes from the electronic permittivity in r²SCAN, and wasn't made self-consistent. Fitted to the screening in the random-phase approximation on r²SCAN's bands, its inverse range is 1.53 Å⁻¹.", "The search can still miss a lower structure. In 91 settled defects of a random sample, twelve further random starting structures at each charge that they held lowered the least energy at some Fermi level by over 0.1 eV in 11, in r²SCAN's first supercell. The median of those falls was 0.4 eV (17% of the gap), and the largest 1.9 eV. Counting unstable charges too, 27 of 424 states fell by over 0.1 eV. This record's values include no such further random structures.", "To scale any error here, 0.1 eV is 1.9% of this crystal's gap in HSE06. The tests and other runs of ours that the methods' notes cite mostly used earlier builds of the programs."], "on r²SCAN": ["Aligned by the mean electrostatic potential, HSE06's valence-band top lies 0.78 eV below r²SCAN's, and its conduction-band bottom 0.14 eV above r²SCAN's, whose gap is 4.39 eV with the supercell's settings. Unless it is said below, a deep level stays put while those edges move, so its depth changes by that edge's shift.", "The level (+1/0) isn't settled, since if the localised hole comes out too deep, it comes out too near the valence band. The crossing (+1/−1) doesn't depend on that, and lies 0.63 eV above the valence-band top. At the level (0/−1) the hole is localised on and around one O (one with 2 Al and 3 La neighbours). Its energy is taken from the orbital that it empties, in the distorted cell with that orbital filled, since r²SCAN would spread it out, and moves with the valence-band top from r²SCAN to HSE06.", "At a charge of −1, it has 9 O at 2.23 to 3.01 Å, where La had 12 O at 2.52 to 2.85 Å (of which 3 O are now 3.23 to 3.26 Å away), and lies 0.5 Å off the site. At a charge of 0 the defect has the localised hole. 36% of its orbital is on one O, with 50% in all on three more O, up to 5.3 Å away. The first O's 2 bonds to Al, of 1.89 Å, lengthen by between 0.02 and 0.05 Å, and its 3 bonds to La, of 2.45 to 2.82 Å, change by between −0.03 and +0.23 Å. The O moves 0.22 Å relative to those neighbours.", "At a charge of 0 the defect can capture an electron from the conduction-band bottom, which frees 4.55 eV. The atoms then move, by 3.3 amu^½ Å in mass-weighted distance, and give 0.85 eV to phonons, so the emission peaks at 3.70 eV. Of that relaxation, 0.35 eV is the correction for the cell's size, mostly for the ions' polarisation beyond it. The motion and its forces are only those within the cell. By the forces that set off that motion, the phonons' mean energy is 62 meV, and so the Huang–Rhys factor is 14. That makes the band 0.54 eV wide at half its height in the cold, and 0.59 eV at 300 K. The two states' parabolas cross 4.0 eV up, which is the classical barrier to capture without light. Any error in HSE06's gap passes into these energies. Stiff modes rule the phonons' mean energy, so the Huang–Rhys factor is a lower bound. In our tests of an earlier version of this method in GaN, emission peaks were 0.15 to 0.9 eV too low, or 4 to 26% of its gap.", "By this method a hole also traps itself in the perfect crystal, by 0.36 eV, so no more than the rest of its depth binds it to the defect.", "These numbers aren't settled, and are only for information. Counted from the valence-band top, the runs put the level (+1/0) at 0.48 eV.", "O₂ is taken as no richer than at 1000 K and 1 bar, and all else is at 0 K. With the Fermi level less than 1.36 eV below the conduction-band bottom its energy is below zero, so it would form until it had pushed the Fermi level back.", "The charge 0 is stable by only 0.15 eV, which is within this method's error, so it may not be stable at all. HSE06 often makes so wide a gap too narrow, by a few tenths of an eV or, in the widest, by over 2 eV, so levels may lie further from one edge or both than is given, and one just inside the true gap may be missed. The edges' error also passes into the formation energies of charged states, and of those with a shallow or localised carrier.", "The chemical potentials rest on energies at 0 K in r²SCAN, by our DFT code, of the elements, the host and any competing phases, each relaxed within its symmetry and searched for lower magnetic states in small cells. Those phases were picked from lists of known and predicted crystals by earlier calculations and learned potentials' estimates, so one may have been missed. Unmeasured cells that seem to be only the host with a little of the guest weren't counted.", "Between the charges +1 and −1 this Mg's Bader charge changes by only 0.01 e, so the carriers that make that difference probably lie mostly on the host's atoms."], "on HSE06": ["Our DFT code then relaxed the perfect cell and four of the defect's structures in HSE06, on the same lattice. The perfect cell's atoms moved by up to 0.03 Å, which gained 0.03 eV, and the defect's structures were given the same moves beforehand. The valence-band top and the gap of 5.48 eV are HSE06's by our DFT code for the crystal's own cell, whose atoms were relaxed likewise, but on a k-mesh and with its symmetry kept. That widened the gap by 0.16 eV.", "At each structure's end our DFT code searched for a lower electronic state, with the net spin free. The atoms were held in that search, so it can miss a state that is lower only once they have moved. For the states that count it found none more than 0.03 eV lower.", "At a charge of 0 the defect was also relaxed from the structure and spin that it has in DD-RSH-CAM, which gave no clearly lower state that it holds tightly.", "As the Fermi level rises through the gap, the defect's charge goes from +1 to −1. (+1/−1) lies 0.73 eV above the valence-band top and 4.75 eV below the conduction-band bottom. It takes more than one electron at once (negative U), and there the charge 0 lies 0.29 eV higher.", "Counting from the valence-band top, the study from r²SCAN's energies, in HSE06's gap of 5.32 eV on r²SCAN's structure, has (+1/0) unsettled at 0.48 eV; (0/−1) at 0.77 eV. That study's energy at a charge of 0 isn't plain r²SCAN's, whose self-interaction tends to spread a carrier. The trapped hole's energy is taken from its orbital, as calculated in the same structure without that carrier.", "At a charge of −1, it has 9 O at 2.22 to 3.02 Å, where La had 12 O at 2.49 to 2.87 Å (of which 3 O are now 3.26 to 3.30 Å away), and lies 0.5 Å off the site.", "The defect's own relaxation in HSE06 gained 0.07 eV at +1, 0.03 eV at 0 and 0.02 eV at −1. With self-interaction taken out, the study in r²SCAN traps a hole 0.77 eV from the valence-band top, at a charge of 0. Methods can differ by half an eV or more on such a carrier, even on one structure.", "The following capture's numbers are only for information, and aren't settled, since one of its two states isn't counted as stable. At a charge of 0 the defect can capture an electron from the conduction-band bottom, which frees 5.04 eV. The atoms then move, by 3.3 amu^½ Å in mass-weighted distance, and give 0.88 eV to phonons, so the emission peaks at 4.16 eV. Of that relaxation, 0.34 eV is the correction for the cell's size, mostly for the ions' polarisation beyond it. The motion and its forces are only those within the cell. By the forces that set off that motion, the phonons' mean energy is 64 meV, and so the Huang–Rhys factor is 14. That makes the band 0.56 eV wide at half its height in the cold, and 0.61 eV at 300 K. The two states' parabolas cross 4.9 eV up, which is the classical barrier to capture without light. Any error in HSE06's gap passes into these energies. This capture is at the level (0/−1), 0.44 eV above the valence-band top and 5.04 eV below the conduction-band bottom. That isn't among the levels above, since the state at a charge of 0 misses being stable by 0.29 eV where it comes nearest. In that state, with one unpaired electron and 72% of the atoms' spin on two O, it has 6 O at 2.11 to 2.66 Å, where La had 12 O at 2.49 to 2.87 Å (of which 6 O are now 2.92 to 3.33 Å away), and lies 0.6 Å off the site.", "HSE06 often makes so wide a gap too narrow, by a few tenths of an eV or, in the widest, by over 2 eV, so levels may lie further from one edge or both than is given, and one just inside the true gap may be missed."], "on DD-RSH-CAM": ["Our DFT code then relaxed the perfect cell and four of the defect's structures in DD-RSH-CAM, on the same lattice. The perfect cell's atoms moved by up to 0.02 Å, which gained 0.02 eV, and the defect's structures were given the same moves beforehand. The valence-band top and the gap of 6.42 eV are DD-RSH-CAM's by our DFT code for the crystal's own cell, whose atoms were relaxed likewise, but on a k-mesh and with its symmetry kept. That widened the gap by 0.10 eV. DD-RSH-CAM's share of exact exchange falls from 100% at short range to 23% at long range, which is the inverse of the crystal's electronic permittivity, and is half way between at 0.3 Å.", "At each structure's end our DFT code searched for a lower electronic state, with the net spin free. The atoms were held in that search, so it can miss a state that is lower only once they have moved. For the states that count it found none more than 0.03 eV lower.", "At a charge of 0 the defect was also relaxed from the structure and spin that it has in HSE06, which gave no clearly lower state that it holds tightly.", "As the Fermi level rises through the gap, the defect's charge goes from +1 to −1. (+1/−1) lies 1.51 eV above the valence-band top and 4.91 eV below the conduction-band bottom. It takes more than one electron at once (negative U), and there the charge 0 lies 0.20 eV higher.", "Counting from the valence-band top, the study from r²SCAN's energies, in HSE06's gap of 5.3 eV, has (+1/0) unsettled at 0.48 eV; (0/−1) at 0.77 eV. That puts (0/−1) 4.55 eV below HSE06's conduction-band bottom. That study's energy at a charge of 0 isn't plain r²SCAN's, whose self-interaction tends to spread a carrier. The trapped hole's energy is taken from its orbital, as calculated in the same structure without that carrier.", "At a charge of −1, it has 9 O at 2.18 to 3.02 Å, where La had 12 O at 2.51 to 2.86 Å (of which 3 O are now 3.29 to 3.33 Å away), and lies 0.6 Å off the site.", "The defect's own relaxation in DD-RSH-CAM gained 0.09 eV at +1, 0.21 eV at 0 and 0.02 eV at −1. With self-interaction taken out, the study in r²SCAN traps a hole 0.77 eV from the valence-band top, at a charge of 0. Methods can differ by half an eV or more on such a carrier, even on one structure.", "The following capture's numbers are only for information, and aren't settled, since one of its two states isn't counted as stable. At a charge of 0 the defect can capture an electron from the conduction-band bottom, which frees 5.11 eV. The atoms then move, by 6.0 amu^½ Å in mass-weighted distance, and give 1.26 eV to phonons, so the emission peaks at 3.85 eV. Of that relaxation, 0.38 eV is the correction for the cell's size, mostly for the ions' polarisation beyond it. The motion and its forces are only those within the cell. By the forces that set off that motion, the phonons' mean energy is 65 meV, and so the Huang–Rhys factor is 19. That makes the band 0.68 eV wide at half its height in the cold, and 0.73 eV at 300 K. The two states' parabolas cross 2.9 eV up, which is the classical barrier to capture without light. Any error in DD-RSH-CAM's gap passes into these energies. This capture is at the level (0/−1), 1.31 eV above the valence-band top and 5.11 eV below the conduction-band bottom. That isn't among the levels above, since the state at a charge of 0 misses being stable by 0.20 eV where it comes nearest. In that state, with one unpaired electron and 79% of the atoms' spin on one O, it has 6 O at 2.06 to 2.53 Å, where La had 12 O at 2.51 to 2.86 Å (of which 6 O are now 3.19 to 3.37 Å away), and lies 0.7 Å off the site.", "In our tests on oxides of Zn, Cd or main-group metals, DD-RSH-CAM's gap was usually wider than the measured one, in nine of them by 0.7 eV on average. So this gap may be too wide, and levels may lie nearer one edge or both than is given."]}, "run_times": ["HSE06 single point, with a search for lower states, in our DFT code, 2 runs (80 atoms): 240 to 337 s each on 8 vCPUs (AMD EPYC, Intel Xeon).", "HSE06 relaxation, with a search for lower states, in our DFT code, 5 runs (80 atoms): 300 to 3,021 s each on 8 vCPUs (AMD EPYC, Intel Xeon).", "HSE06 band edges of the host in our DFT code (10 atoms): 9 s on 16 vCPUs (AMD EPYC).", "HSE06 relaxation of the host's own cell in our DFT code (10 atoms): 35 s on 8 vCPUs (Intel Xeon).", "HSE06 band edges of the host in our DFT code (10 atoms): 36 s on 8 vCPUs (Intel Xeon).", "DD-RSH-CAM single point, with a search for lower states, in our DFT code, 2 runs (80 atoms): 177 to 349 s each on 8 vCPUs (AMD EPYC).", "DD-RSH-CAM relaxation, with a search for lower states, in our DFT code, 6 runs (80 atoms): 354 to 4,344 s each on 8 vCPUs (AMD EPYC, Intel Xeon).", "DD-RSH-CAM band edges of the host in our DFT code (10 atoms): 19 s on 16 vCPUs (AMD EPYC).", "DD-RSH-CAM relaxation of the host's own cell in our DFT code (10 atoms): 54 s on 8 vCPUs (Intel Xeon).", "DD-RSH-CAM band edges of the host in our DFT code (10 atoms): 38 s on 8 vCPUs (AMD EPYC).", "HSE06 single point of a reference in our DFT code, 2 runs (2 to 4 atoms): 24 to 67 s each on 8 vCPUs (AMD EPYC).", "r²SCAN single point, with a search for lower states, in our DFT code, 4 runs (80 atoms): 42 to 72 s each on 8 vCPUs (AMD EPYC, Intel Xeon).", "r²SCAN single point of a reference in our DFT code, 2 runs (2 to 4 atoms): 4 to 5 s each on 8 vCPUs (AMD EPYC)."]}